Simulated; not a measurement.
{"series": "Metals at charge +2 in amorphous Y₂O₃", "what_changes": "the metal", "about": "These values are gathered from the members' own records, and the series may have further members that aren't given here. A pair of members is compared in the methods that have both. The methods disagree on it if two put it in opposite orders, each by more than any stated margin, and it's otherwise too close to tell if one is within that margin. Signs are counted likewise. A percentage is null where the mean size is within the margin. Agreement between methods doesn't show that they're right.", "quantities": [{"quantity": "the barrier to moving 10 Å from the lowest site, in eV", "methods_and_checks": ["Plane-wave PAW DFT, at Γ, as means over one to four periodic amorphous cells. The cells were quenched by a learned potential, or built by bond switching with an assumed chemistry and annealed by one, and then relaxed by DFT. r²SCAN found the structures. The other methods are single points at its lowest sites and its one or two highest tops, and may themselves prefer others. DD-PBE0 is PBE0 with 1/ε∞ of exact exchange. The guest is one added atom, and a charge is the whole cell's. The barriers missed their check, as singly charged ions' barriers in SiO₂ and As₂Se₃ were about a quarter too low, and most other films and charges are unchecked. Cells scatter by about 20%, and barriers over 2.8 eV are usually too high, as lower chains are missed."], "members": [{"member": "Be", "r²SCAN": 2.59, "r²SCAN+rVV10": 2.61, "PBEsol": 2.37, "DD-PBE0": 2.63}, {"member": "Mg", "r²SCAN": 3.21, "HSE06": 3.4, "DD-PBE0": 3.41}, {"member": "Ca", "note": "Some have doubts on their state or path. Cell 1 partly crystallised and is left out, though other metals' means in this film may include it.", "PBEsol": 3.52, "HSE06": 3.78, "DD-PBE0": 3.8}, {"member": "Mn", "note": "Cell 1 partly crystallised and is left out, though other metals' means in this film may include it.", "r²SCAN+rVV10": 3.13, "PBEsol": 2.71, "HSE06": 3.08, "DD-PBE0": 3.1}, {"member": "Fe", "note": "Cell 1 partly crystallised and is left out, though other metals' means in this film may include it.", "r²SCAN+rVV10": 2.53, "PBEsol": 2.32, "DD-PBE0": 2.58}, {"member": "Zn", "note": "Cell 1 partly crystallised and is left out, though other metals' means in this film may include it.", "r²SCAN+rVV10": 2.18, "PBEsol": 1.96, "HSE06": 2.12, "DD-PBE0": 2.13}, {"member": "Ge", "note": "Some have doubts on their state or path. Cell 1 partly crystallised and is left out, though other metals' means in this film may include it.", "r²SCAN+rVV10": 3.7, "HSE06": 3.62, "DD-PBE0": 3.66}, {"member": "Sr", "note": "r²SCAN's cells give 4.00. Cell 1 partly crystallised and is left out, though other metals' means in this film may include it.", "PBEsol": 3.63, "HSE06": 4.02, "DD-PBE0": 4.04}, {"member": "Ru", "note": "Cell 1 partly crystallised and is left out, though other metals' means in this film may include it.", "r²SCAN+rVV10": 3.48, "PBEsol": 3.17, "HSE06": 3.27, "DD-PBE0": 3.29}, {"member": "Cd", "note": "Cell 1 partly crystallised and is left out, though other metals' means in this film may include it.", "r²SCAN+rVV10": 3.7, "PBEsol": 3.34, "HSE06": 3.62, "DD-PBE0": 3.64}, {"member": "Sn", "note": "Some have doubts on their state or path. Cell 1 partly crystallised and is left out, though other metals' means in this film may include it.", "r²SCAN+rVV10": 3.62, "PBEsol": 3.24, "HSE06": 3.53, "DD-PBE0": 3.55}, {"member": "Ba", "note": "Some have doubts on their state or path. Cell 1 partly crystallised and is left out, though other metals' means in this film may include it.", "PBEsol": 3.65, "HSE06": 3.85, "DD-PBE0": 3.86}, {"member": "Re", "note": "Cell 1 partly crystallised and is left out, though other metals' means in this film may include it.", "PBEsol": 3.32, "HSE06": 3.48, "DD-PBE0": 3.5}, {"member": "Pb", "note": "Cell 1 partly crystallised and is left out, though other metals' means in this film may include it.", "r²SCAN+rVV10": 3.21, "PBEsol": 2.91, "HSE06": 3.05, "DD-PBE0": 3.06}]}]}